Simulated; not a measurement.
{"material": "amorphous Hf₀.₉Ti₀.₁O₂ on SiGe₃", "family": "amorphous insulators on silicon, germanium and other cubic channels", "design": {"channel": "SiGe3", "host": "Hf", "guest": "Ti", "share": 0.1, "nitrogen": 0}, "what": "one cell of amorphous Hf₀.₉Ti₀.₁O₂", "formula": "Hf30Ti3O66", "method": "Quenched from the melt with the learned potential PET-MAD, which also gave the vibrations, and relaxed with its cell in r²SCAN (our DFT code). The gap with vibrations is from one snapshot, so its difference from the gap at rest is noisy. A gap is at Γ. It passes over one filled level for every 20 anions, and up to as many empty ones that are spread over fewer than ten atoms. The optical permittivity is from r²SCAN in VASP.", "check_against_measurements": {"summary": "This method failed its check, against internal photoemission from one group on 12 channels and photoemission from seven groups on silicon. Between channels, a change in the insulator's conduction edge over the channel's valence edge was 0.68 eV off (root mean square), where 0.5 was allowed and predicting no change gives 0.70. A change of insulator was 0.69 eV off for electrons, against 0.64, and 0.87 for holes, against 0.92. Without silica, both were about twice as far off as predicting no change. Against internal photoemission, the conduction edges of insulators other than silica lay 0.5 eV too low on silicon, on average, and 0.5 eV too high on germanium. Barriers for holes were 0.7 eV too high on average, and Al₂O₃'s and HfO₂'s on silicon 0.9 to 2.3 eV too high. Nine of the alloy channels weren't compared, SiGe among them. The channel's gap, which the barrier for electrons subtracts, is unchecked, as are the density, the permittivity and the bonds.", "properties": {}}, "caveats": ["By our own rule, a cell is partly crystallised if its cations' strongest Bragg peak is over half a perfect crystal's. Glassy ones have 0.15 to 0.4 of it, and some lie between.", "The hybrid's gaps of these glasses can miss those of real films by about 2 eV either way. Silica's is 9.9 eV against a measured 8.9 (Afanas'ev and Stesmans, 2000)."], "quench_ps": 14.1, "partly_crystallised": false, "density_g_cm3": 8.741, "optical_permittivity_zz": 4.248, "gap_ev": {"r2scan": 3.97, "hse06": 5.218, "dielectric_dependent_pbe0": 5.845, "dielectric_dependent_pbe0_with_vibrations": 5.8}, "cations": {"Hf": {"anions_around": 6.5, "median_bond_angstrom": 2.112}, "Ti": {"anions_around": 5.333, "median_bond_angstrom": 1.915}}, "largest_force_left_ev_angstrom": 0.033, "structure_from_learned_potential": {"lattice_angstrom": [[10.759, 0.0, 0.0], [0.0, 10.759, 0.0], [0.0, 0.0, 10.759]], "sites_fractional": [["O", 0.2917, 0.0942, 0.3872], ["Hf", 0.1824, 0.9607, 0.4836], ["Hf", 0.1414, 0.3371, 0.9654], ["O", 0.0772, 0.7824, 0.5064], ["O", 0.0377, 0.0753, 0.5328], ["O", 0.5001, 0.2883, 0.8597], ["O", 0.6527, 0.4979, 0.1372], ["Hf", 0.5937, 0.4504, 0.7824], ["O", 0.9349, 0.9527, 0.7103], ["O", 0.3349, 0.7111, 0.7175], ["Hf", 0.0545, 0.607, 0.4408], ["O", 0.6343, 0.6808, 0.444], ["O", 0.417, 0.0773, 0.8233], ["O", 0.2541, 0.6322, 0.0687], ["O", 0.0824, 0.6953, 0.7934], ["Hf", 0.7959, 0.4506, 0.028], ["O", 0.8188, 0.0991, 0.2305], ["O", 0.2163, 0.478, 0.8785], ["Hf", 0.4769, 0.3874, 0.0657], ["O", 0.5293, 0.7171, 0.2321], ["O", 0.832, 0.2263, 0.4559], ["Hf", 0.5898, 0.5369, 0.3164], ["O", 0.8047, 0.7715, 0.9638], ["O", 0.046, 0.2255, 0.3355], ["Hf", 0.6793, 0.8356, 0.3484], ["O", 0.2379, 0.123, 0.6182], ["O", 0.2528, 0.3433, 0.3897], ["O", 0.4498, 0.4212, 0.6639], ["Hf", 0.904, 0.1605, 0.0478], ["O", 0.6023, 0.1499, 0.3761], ["Hf", 0.3244, 0.6245, 0.8932], ["Ti", 0.86, 0.832, 0.1104], ["O", 0.4055, 0.6254, 0.4306], ["O", 0.4699, 0.5189, 0.9245], ["O", 0.3542, 0.876, 0.4995], ["O", 0.9497, 0.9747, 0.077], ["O", 0.5697, 0.2622, 0.1492], ["Hf", 0.7664, 0.9415, 0.6609], ["O", 0.0126, 0.4251, 0.4839], ["O", 0.3085, 0.8366, 0.183], ["O", 0.4965, 0.0398, 0.0363], ["Hf", 0.3648, 0.238, 0.7166], ["Hf", 0.3406, 0.457, 0.511], ["O", 0.4763, 0.7651, 0.9608], ["O", 0.634, 0.9288, 0.8073], ["Hf", 0.4607, 0.043, 0.4563], ["Hf", 0.9025, 0.3667, 0.3351], ["O", 0.9538, 0.3372, 0.9437], ["Hf", 0.9034, 0.6435, 0.8226], ["Ti", 0.1714, 0.7422, 0.6621], ["O", 0.422, 0.4921, 0.2101], ["Hf", 0.1194, 0.2606, 0.523], ["O", 0.7187, 0.3374, 0.9007], ["O", 0.584, 0.8995, 0.5395], ["Hf", 0.1358, 0.945, 0.1302], ["O", 0.2179, 0.1994, 0.8565], ["O", 0.2871, 0.0694, 0.151], ["O", 0.8303, 0.7679, 0.2677], ["O", 0.9451, 0.1275, 0.8695], ["O", 0.1968, 0.5853, 0.5573], ["Hf", 0.0734, 0.5877, 0.1376], ["Hf", 0.2157, 0.229, 0.2318], ["O", 0.2041, 0.971, 0.9501], ["Hf", 0.6055, 0.1125, 0.865], ["O", 0.7334, 0.4311, 0.3824], ["Hf", 0.4822, 0.7405, 0.5661], ["O", 0.8572, 0.3252, 0.1559], ["Hf", 0.6476, 0.2904, 0.494], ["Hf", 0.8632, 0.2959, 0.7675], ["O", 0.7068, 0.3653, 0.6574], ["Hf", 0.6352, 0.098, 0.1877], ["Hf", 0.9181, 0.0674, 0.3838], ["Hf", 0.0749, 0.0662, 0.7437], ["O", 0.7873, 0.7565, 0.7198], ["O", 0.0765, 0.9703, 0.3153], ["O", 0.8009, 0.9424, 0.4615], ["O", 0.9408, 0.5718, 0.0055], ["Hf", 0.6397, 0.7481, 0.8581], ["O", 0.9541, 0.5448, 0.2815], ["O", 0.0191, 0.246, 0.6825], ["Hf", 0.3423, 0.661, 0.241], ["O", 0.0405, 0.7742, 0.1241], ["O", 0.4938, 0.1816, 0.5848], ["O", 0.1743, 0.6246, 0.3055], ["O", 0.7163, 0.5712, 0.8842], ["Hf", 0.4834, 0.8705, 0.1166], ["O", 0.9077, 0.4811, 0.7481], ["O", 0.6822, 0.8983, 0.1464], ["O", 0.7221, 0.1125, 0.01], ["O", 0.319, 0.2819, 0.0623], ["O", 0.1754, 0.9105, 0.6766], ["O", 0.09, 0.1702, 0.0951], ["O", 0.5103, 0.4044, 0.4269], ["Ti", 0.3176, 0.0934, 0.9703], ["O", 0.238, 0.3547, 0.6322], ["O", 0.5261, 0.9582, 0.2933], ["O", 0.1335, 0.4051, 0.1428], ["O", 0.5623, 0.6491, 0.7135], ["O", 0.7334, 0.1283, 0.7222]]}, "structure_after_r2scan": {"lattice_angstrom": [[10.733, 0.092, -0.001], [0.092, 10.958, 0.073], [-0.001, 0.073, 10.587]], "sites_fractional": [["O", 0.2883, 0.0936, 0.3886], ["Hf", 0.18, 0.9547, 0.4797], ["Hf", 0.1384, 0.3423, 0.9686], ["O", 0.0769, 0.7805, 0.503], ["O", 0.0409, 0.0714, 0.5333], ["O", 0.5025, 0.2855, 0.8613], ["O", 0.6537, 0.4972, 0.1401], ["Hf", 0.5949, 0.4515, 0.7815], ["O", 0.9383, 0.9527, 0.7205], ["O", 0.3352, 0.7099, 0.7161], ["Hf", 0.0519, 0.6054, 0.442], ["O", 0.6367, 0.6824, 0.4441], ["O", 0.4144, 0.0777, 0.8234], ["O", 0.2532, 0.6346, 0.066], ["O", 0.0827, 0.6945, 0.7948], ["Hf", 0.7971, 0.4521, 0.0291], ["O", 0.8179, 0.0961, 0.2292], ["O", 0.2223, 0.477, 0.8807], ["Hf", 0.4736, 0.3835, 0.0687], ["O", 0.5284, 0.7194, 0.2316], ["O", 0.8311, 0.2267, 0.454], ["Hf", 0.5907, 0.5381, 0.318], ["O", 0.8045, 0.7685, 0.9663], ["O", 0.0452, 0.2245, 0.3379], ["Hf", 0.6812, 0.8369, 0.3509], ["O", 0.2393, 0.1238, 0.6275], ["O", 0.2569, 0.3385, 0.3859], ["O", 0.4487, 0.4225, 0.6642], ["Hf", 0.9031, 0.1628, 0.0496], ["O", 0.6017, 0.1449, 0.3795], ["Hf", 0.328, 0.6212, 0.8923], ["Ti", 0.8584, 0.8374, 0.1095], ["O", 0.4078, 0.6227, 0.4306], ["O", 0.4739, 0.5157, 0.9269], ["O", 0.3531, 0.8729, 0.4935], ["O", 0.9488, 0.9769, 0.0717], ["O", 0.5698, 0.2628, 0.1564], ["Hf", 0.7716, 0.9422, 0.6649], ["O", 0.0194, 0.4235, 0.4816], ["O", 0.306, 0.8348, 0.1763], ["O", 0.4965, 0.0403, 0.0377], ["Hf", 0.3657, 0.2421, 0.7187], ["Hf", 0.3385, 0.4549, 0.5071], ["O", 0.4779, 0.7643, 0.9606], ["O", 0.6369, 0.9272, 0.8113], ["Hf", 0.4618, 0.0404, 0.4609], ["Hf", 0.9046, 0.3698, 0.3373], ["O", 0.952, 0.3388, 0.942], ["Hf", 0.9044, 0.6392, 0.8196], ["Ti", 0.171, 0.741, 0.6609], ["O", 0.4224, 0.4962, 0.2085], ["Hf", 0.1245, 0.255, 0.5246], ["O", 0.7197, 0.3454, 0.9014], ["O", 0.5818, 0.898, 0.5423], ["Hf", 0.1325, 0.9403, 0.1239], ["O", 0.2209, 0.2096, 0.86], ["O", 0.283, 0.0617, 0.1464], ["O", 0.8344, 0.7735, 0.2719], ["O", 0.9435, 0.1329, 0.8693], ["O", 0.1969, 0.5848, 0.5577], ["Hf", 0.0733, 0.5899, 0.1374], ["Hf", 0.2153, 0.2201, 0.236], ["O", 0.1887, 0.9865, 0.9364], ["Hf", 0.6041, 0.1075, 0.8631], ["O", 0.7343, 0.4315, 0.3863], ["Hf", 0.4819, 0.739, 0.564], ["O", 0.8564, 0.324, 0.1587], ["Hf", 0.6464, 0.2876, 0.4926], ["Hf", 0.8645, 0.2977, 0.7654], ["O", 0.7058, 0.3625, 0.656], ["Hf", 0.6328, 0.0974, 0.1876], ["Hf", 0.9166, 0.07, 0.3861], ["Hf", 0.0797, 0.0625, 0.7521], ["O", 0.7893, 0.7573, 0.7176], ["O", 0.0748, 0.9719, 0.3089], ["O", 0.8014, 0.9455, 0.4645], ["O", 0.9437, 0.5685, 0.0022], ["Hf", 0.6415, 0.7465, 0.8572], ["O", 0.9511, 0.5475, 0.2809], ["O", 0.0193, 0.2422, 0.6811], ["Hf", 0.3425, 0.6614, 0.2394], ["O", 0.0387, 0.7752, 0.1188], ["O", 0.4924, 0.1816, 0.5857], ["O", 0.174, 0.6249, 0.3063], ["O", 0.7193, 0.5729, 0.8832], ["Hf", 0.4825, 0.8711, 0.1159], ["O", 0.9085, 0.482, 0.7413], ["O", 0.6821, 0.8994, 0.1468], ["O", 0.7198, 0.1188, 0.0084], ["O", 0.3183, 0.2795, 0.0698], ["O", 0.1758, 0.9067, 0.6734], ["O", 0.0883, 0.1778, 0.0951], ["O", 0.5108, 0.404, 0.4254], ["Ti", 0.3133, 0.0979, 0.9689], ["O", 0.2378, 0.3545, 0.6305], ["O", 0.5244, 0.9589, 0.2943], ["O", 0.1306, 0.4106, 0.1437], ["O", 0.5634, 0.648, 0.7132], ["O", 0.7318, 0.1262, 0.7194]]}, "run_times": ["r²SCAN and HSE06 on the channel's crystal in our DFT code (8 atoms): 227 s on 16 vCPUs (AMD EPYC).", "melt, quench and vibrations of the glass with PET-MAD, 6 runs (99 atoms): 1,401 to 1,451 s each on 4 vCPUs (AMD EPYC).", "r²SCAN relaxation of the glass in our DFT code, 6 runs (99 atoms): 182 to 562 s each on 16 vCPUs (AMD EPYC).", "levels of the glass in our DFT code, once with HSE06 and twice with dielectric-dependent PBE0, 6 runs (99 atoms): 435 to 839 s each on 16 vCPUs (AMD EPYC, Intel Xeon).", "melt and quench of the insulator on the channel with PET-MAD, 10 runs (224 atoms): 720 to 3,553 s each on 16 vCPUs (AMD EPYC, Intel Xeon).", "r²SCAN relaxation of the stack in our DFT code, 10 runs (224 atoms): 289 to 1,115 s each on 16 vCPUs (AMD EPYC, Intel Xeon)."]}